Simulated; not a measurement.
{"formula": "LaPd2Zn", "space_group": "R-3m", "property": "plasma frequency and Fermi velocity", "method": {"name": "r²SCAN", "program": "The DFT code and BoltzTraP2 26.3.1", "known_error": "In our tests on 28 metals, its plasma frequencies missed the measured ones by 13% in the median and were mostly too high, most of all in the magnets Fe and FeSn, at 1.7 and 2.6 times the measured."}, "notes": ["BoltzTraP2 interpolated the bands from 638 irreducible k-points. The sums over the Fermi surface are at 300 K, without spin–orbit coupling. The plasma frequency is Drude's, unscreened. All electrons are taken to have one mean free path λ, which isn't calculated. Correlations that make electrons heavier are left out."], "structure": {"cell": {"a": 4.393, "c": 14.719}, "sites": [["La", "3a", 0, 0, 0], ["Pd", "6c", 0, 0, 0.2095], ["Zn", "3b", 0, 0, 0.5]], "relaxed_in": "r²SCAN", "starting_structure": "a calculated one from the Alexandria database"}, "values": {"plasma_frequency_eV": 4.62, "rms_fermi_velocity_1e5_m_per_s": 6.02, "resistivity_times_mean_free_path_1e-16_ohm_m2": 14.6, "lowest_plasma_frequency_eV": 3.45, "highest_plasma_frequency_eV": 5.11, "resistivity_times_mean_free_path_along_best_axis_1e-16_ohm_m2": 12.4, "resistivity_times_mean_free_path_along_worst_axis_1e-16_ohm_m2": 22.8}, "ground_state": {"method": "r²SCAN", "program": "dft", "energy_above_hull_meV_per_atom": 8, "magnetic_order": "none"}, "notes_on_the_results": {"notes": ["The plasma frequency is 5.11 eV in the ab plane and 3.45 along c, with a root mean square of 4.62. On their own k-mesh, these sums have 0.46 states per eV and atom at the Fermi level.", "The resistivity times λ is 12.4 × 10⁻¹⁶ Ω m² in the ab plane and 22.8 along c, with a harmonic mean of 14.6."]}, "run_times": {"this_property": ["r²SCAN single point with band energies, 5 runs (4 atoms, 675 k-points): from 10 s (bands at 111 k-points) to 17 s (bands at 320 k-points) on 4 vCPUs (AMD EPYC), summing to 72 s.", "BoltzTraP2, band interpolation and Boltzmann transport, 3 runs (4 atoms, 3 bands): from 7 s (111 irreducible k-points) to 8 s (638 irreducible k-points) on 4 vCPUs (Intel Xeon), summing to 22 s.", "Together these used 6.3 vCPU-minutes."]}}